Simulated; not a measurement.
{"formula": "GaSbS3", "space_group": "Pnma", "property": "Seebeck coefficient against doping and temperature", "of": {"carriers": "electrons"}, "method": {"name": "Boltzmann equation at a constant relaxation time, on HSE06's bands with spin–orbit coupling, as our own script fitted them to its levels and r²SCAN's", "program": "The DFT code and BoltzTraP2 26.3.1", "known_error": "In our only tests with gaps over 1 eV in r²SCAN, on three oxides and TiCoSb, whose gaps reach 2.2 eV, it fell short of all 14 measured coefficients, typically by a third. Our checks add no k-points between the lines that a note describes, so a value can occasionally be off by several times what they show, above all where many bands cross near an edge, as in a supercell."}, "notes": ["Each mass is that of one parabolic band with as many electrons and the same conductivity or Seebeck coefficient.", "The values without an axis are for grains of all orientations side by side.", "While one sign of carrier conducts, the coefficient depends on how the relaxation time changes with energy, and not on its length. The second set of values has scattering in proportion to the density of states, which in doped crystals missed measurements by more, nearly always falling short, and sometimes had the wrong sign.", "Doping only moves the Fermi level in the static crystal's bands, which is crude at 10²¹ per cm³. Phonon drag and polarons are left out, and whether the crystal can be so doped or so heated isn't calculated.", "The remaining notes are on the crystal's structure and ground state.", "The gap in r²SCAN+rVV10 is typically 20 to 30% too narrow, by our tests."], "values": {"net_doping_per_cm3": [1e+18, 1e+19, 1e+20, 1e+21], "seebeck_coefficient_microvolt_per_K": {"300 K": [-434, -242, -89, -30], "600 K": [-532, -336, -159, -56], "900 K": [-595, -398, -212, -81]}, "seebeck_coefficient_with_scattering_by_density_of_states_microvolt_per_K": {"300 K": [-382, -192, -51, -17], "600 K": [-472, -277, -104, -25], "900 K": [-528, -331, -148, -34]}, "seebeck_coefficient_by_axis_microvolt_per_K": {"a": {"300 K": [-431, -238, -81, -26], "600 K": [-520, -324, -143, -47], "900 K": [-576, -379, -192, -68]}, "b": {"300 K": [-432, -240, -88, -34], "600 K": [-533, -337, -162, -66], "900 K": [-602, -405, -221, -95]}, "c": {"300 K": [-442, -250, -100, -27], "600 K": [-548, -352, -174, -51], "900 K": [-609, -411, -223, -73]}}, "conductivity_over_relaxation_time_1e18_per_ohm_m_s": {"300 K": [0.043, 0.42, 3.8, 29], "600 K": [0.038, 0.38, 3.5, 28], "900 K": [0.035, 0.35, 3.3, 28]}, "conductivity_over_relaxation_time_by_axis_1e18_per_ohm_m_s": {"a": {"300 K": [0.051, 0.5, 4.3, 23], "600 K": [0.043, 0.43, 3.8, 23], "900 K": [0.037, 0.36, 3.3, 22]}, "b": {"300 K": [0.047, 0.46, 4.0, 36], "600 K": [0.042, 0.41, 3.8, 36], "900 K": [0.039, 0.39, 3.7, 36]}, "c": {"300 K": [0.03, 0.3, 3.0, 28], "600 K": [0.03, 0.3, 3.0, 27], "900 K": [0.03, 0.3, 3.0, 26]}}, "fermi_level_above_the_conduction_band_bottom_eV": {"300 K": [-0.06, 0.0, 0.11, 0.42], "600 K": [-0.19, -0.07, 0.09, 0.41], "900 K": [-0.34, -0.16, 0.05, 0.4]}, "conductivity_mass_in_electron_masses": {"300 K": [0.66, 0.67, 0.75, 0.98], "600 K": [0.74, 0.74, 0.79, 0.99], "900 K": [0.8, 0.81, 0.84, 1.0]}, "seebeck_mass_in_electron_masses": {"300 K": [0.63, 0.63, 0.68, 0.99], "600 K": [0.68, 0.68, 0.72, 0.95], "900 K": [0.73, 0.73, 0.76, 0.94]}, "highest_power_factor_over_relaxation_time_1e10_W_per_m_K2_s": {"300 K": 3.2, "600 K": 9.5, "900 K": 19}, "doping_at_that_power_factor_per_cm3": {"300 K": 5e+19, "600 K": 7e+20, "900 K": 6e+20}, "seebeck_coefficient_at_that_power_factor_microvolt_per_K": {"300 K": -131, "600 K": -69, "900 K": -104}, "with_a_coefficient_of_at_least_100_microvolt_per_K": {"highest_power_factor_over_relaxation_time_1e10_W_per_m_K2_s": {"600 K": 9.3}, "doping_at_that_power_factor_per_cm3": {"600 K": 2e+20}, "seebeck_coefficient_at_that_power_factor_microvolt_per_K": {"600 K": -114}}, "gap_of_these_bands_eV": 2.13}, "structure": {"cell": {"a": 9.093, "b": 3.841, "c": 13.016}, "sites": [["Ga", "4c", 0.0933, 0.25, 0.0738], ["Sb", "4c", 0.0237, 0.25, 0.6284], ["S", "4c", 0.0529, 0.25, 0.8974], ["S", "4c", 0.148, 0.25, 0.462], ["S", "4c", 0.277, 0.25, 0.1863]], "relaxed_in": "r²SCAN+rVV10", "starting_structure": "a guess, made by putting other elements into another crystal's structure, and relaxing or resizing it with learned potentials"}, "ground_state": {"method": "r²SCAN+rVV10", "program": "dft", "energy_above_hull_meV_per_atom": 33, "magnetic_order": "none"}, "notes_on_the_results": {"notes": ["The bands are r²SCAN's, corrected by a fit to HSE06's own levels at 38 k-points. Near the edges the fit misses a point that is left out of it by about 3 meV, on average.", "The bands have a gap of 2.13 eV, against a gap of 1.65 eV in r²SCAN with spin–orbit coupling.", "The sums count the calculated bands' states within 1.2 eV of the band edges, with BoltzTraP2's limit on the Fermi function's argument (fd._FD_XMAX) set to 60. For the second set, our script finds the mean squared velocity at each energy in bins of 0.005 meV, on up to eight randomly shifted k-meshes.", "BoltzTraP2 interpolated the bands from 754 k-points that symmetry leaves distinct, and misses further points near the edges by about 2 meV. The crystal's lattice planes lie up to 13.0 Å apart, so each k-point near a band edge was put on a line of 16 across the zone, at right angles to those planes. As a check, the sums were repeated with lines of half as many, and with a Fourier series that is smoother from one line to the next, each time with other random shifts. That changes the given tables of Seebeck coefficients and conductivities by 4% or less, with a coefficient's size taken as at least 86 μV/K and at most 500.", "The highest power factor is sought among the dopings of 10¹⁷ to 10²¹ per cm³ that give the coefficient the carriers' own sign, and leave the Fermi level within 0.5 eV of the gap. At 600 K its coefficient is under 100 μV/K in size, so the carriers' own conduction of heat would leave a poor thermoelectric."]}, "run_times": {"this_property": ["r²SCAN single point, 2 runs (20 atoms): 16 s (20 k-points) and 25 s (84 k-points) on 4 vCPUs (AMD EPYC).", "r²SCAN single point with band energies (20 atoms, 20 k-points, bands at 67 k-points): 12 s on 16 vCPUs (AMD EPYC).", "r²SCAN single point with band energies, 2 runs (20 atoms, 20 k-points): 17 s (bands at 12 k-points) and 17 s (bands at 7 k-points) on 4 vCPUs (AMD EPYC).", "r²SCAN+SOC single point with band energies, 9 runs (20 atoms, 20 k-points): from 22 s (bands at 9 k-points) to 66 s (bands at 55 k-points) on 16 vCPUs, summing to 6.3 min.", "Gaussian-process model of a hybrid's correction to the bands, 3 runs: 1 to 2 s each on 4 vCPUs (AMD EPYC), summing to 5 s.", "HSE06+SOC single point with band energies, 4 runs (20 atoms, 12 k-points, light settings): from 2.4 min to 4.9 min (both of those: bands at 9 k-points) on 32 vCPUs (Intel Xeon), summing to 13 min.", "r²SCAN+SOC single point with band energies, 7 runs (20 atoms, 20 k-points): from 77 s to 9.0 min (both of those: bands at 75 k-points) on 16 vCPUs (Intel Xeon), summing to 22 min.", "BoltzTraP2, band interpolation and Boltzmann transport, 3 runs (20 atoms, 16 bands): from 21 s to 31 s (both of those: 754 irreducible k-points) on 4 vCPUs, summing to 78 s.", "Together these used 15 vCPU-hours."]}}